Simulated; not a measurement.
{"formula": "HfRu", "space_group": "Pm-3m", "property": "relaxed structure and ground state", "method": {"name": "r²SCAN+D4", "program": "dft", "in_general": "The crystal is relaxed with density functional theory in a plane-wave PAW code, using r²SCAN+D4, with spin. That is r²SCAN, a meta-GGA functional, with the D4 correction for dispersion forces. DFT starts from a learned potential's guess (PET-MAD or PET-OMat) where that lies near the starting structure, and from the starting structure too where the guess goes far. A few collinear magnetic orders are tried wherever a moment survives, and the relaxation keeps the starting symmetry unless such an order lowers it. All this is at 0 K, for perfectly ordered crystals, without zero-point energy, spin–orbit coupling or a Hubbard U. D4 adds an attraction between pairs of atoms, whose strength goes by their elements, their numbers of neighbours and their estimated charges, and a term for triples. For many elements the pairs' strength can change abruptly with the number of neighbours, which put steps of up to 40 meV per atom in the energies of their measured crystals as we scaled the cells. Such steps turned up with Be, Na, Mg, K, Ca, Cr, Mn, Fe, Co, Ni, Rb, Sr, Tc, Ru, Pd, In, Sn, Cs, Ba, Eu, Re, Os, Tl and Pb, though seldom with some of them. Smaller ones, of up to about 7 meV per atom, also turned up with some of the other elements, most often Mo and W."}, "notes": ["The dispersion term of r²SCAN+D4 can change abruptly with an atom's number of neighbours. As we scaled measured crystals' cells, this put steps of up to 19 meV per atom in the energies of some with Ru. We didn't check this crystal or its elements' references for such a step. One could make its cell and energy wrong."], "structure": {"cell": {"a": 3.226}, "sites": [["Hf", "1a", 0, 0, 0], ["Ru", "1b", 0.5, 0.5, 0.5]], "relaxed_in": "r²SCAN+D4", "starting_structure": "a measured one from the Crystallography Open Database", "before_relaxation": {"space_group": "Pm-3m", "cell": {"a": 3.233}, "sites": [["Hf", "1a", 0, 0, 0], ["Ru", "1b", 0.5, 0.5, 0.5]]}}, "values": {"volume_Å3_per_atom": 16.78, "density_g_per_cm3": 13.83, "formation_energy_eV_per_atom": -0.855, "band_gap_eV": 0.0, "magnetic_order": "none"}, "measured": ["Measured at an unlisted temperature: a = 3.233 Å (Moscow university chemistry bulletin 27, 96, 1972; COD 1538250). The relaxed volume is 0.7% smaller."], "notes_on_the_results": {"notes": ["Relaxed HfRu: space group Pm-3m, 2 atoms in the primitive cell, 16.78 Å³ per atom, 13.83 g/cm³", "Neighbours: Hf has 8 Ru at 2.79 Å and 6 Hf at 3.23 Å. Ru has 8 Hf at 2.79 Å and 6 Ru at 3.23 Å.", "Formation energy: −0.855 eV per atom, from hcp Hf (space group P6_3/mmc) and hcp Ru (space group P6_3/mmc).", "Magnetism: no moments. No lower state came from starting with parallel spins.", "Band gap (r²SCAN+D4): none, so it is a metal. Its electrons could fill whole bands, but these overlap the next by at least 1.74 eV. The density of states at the Fermi level, averaged over about 0.1 eV, is 0.17 per eV per atom."]}, "run_times": {"this_calculation": ["r²SCAN+D4 single point, 4 runs (2 atoms): from 4 s (256 k-points, spin-polarised) to 6 s (1,458 k-points, spin-polarised, light settings) on 4 vCPUs, summing to 19 s.", "r²SCAN+D4 relaxation, 2 runs (2 atoms): 9 s (2,916 k-points, 5 steps) and 10 s (6,912 k-points, 4 steps) on 4 vCPUs (Intel Xeon).", "r²SCAN+D4 single point with band energies (2 atoms, 1,372 k-points, bands at 231 k-points): 4 s on 4 vCPUs (AMD EPYC).", "Together these used 2.8 vCPU-minutes."]}}